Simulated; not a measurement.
{"formula": "BaNi2In2", "space_group": "P4/nmm", "property": "relaxed structure and formation energy", "method": {"name": "r²SCAN", "program": "dft", "known_error": "On alloys and other crystals with few anions or none in our tests, it missed measured formation enthalpies by 0.05 eV per atom and volumes by 1.5% on average. Its competing phases and elements may have used any of our builds. Put on one zero, their energies agreed within 0.13 meV per atom in nine of ten, but about one magnetic run in fifty ended in another state."}, "notes": ["A learned potential took the relaxation's first steps, and DFT finished it. No distortion of lower symmetry was looked for, except any that an order of spins or orbitals brings, so the crystal may be unstable against one.", "The hull is built from a list of measured and predicted phases of these elements, in the same method. Most of those were relaxed by a learned potential and then loosely by DFT, which in a few left the potential's cell as it was.", "In our tests the cohesive energies of 22 transition metals missed by 0.4 eV per atom on average, and a compound carries its elements' errors in proportion.", "The states at the Fermi level are averaged over about 0.1 eV.", "A label such as Ni1 counts that element's sites, in the structure's order.", "The formation energy is relative to bcc Ba, ferromagnetic fcc Ni and tetragonal In."], "values": {"formation_energy_eV_per_atom": -0.198, "energy_above_hull_meV_per_atom": 195, "cohesive_energy_eV_per_atom": 3.43, "band_gap_eV": 0.0, "states_at_fermi_level_per_eV_per_atom": 0.69, "unenhanced_sommerfeld_coefficient_mJ_per_K2_per_mol_of_atoms": 1.62, "density_g_per_cm3": 7.17, "volume_Å3_per_atom": 22.43, "magnetic_order": "none", "dimensions_of_bonding": 3, "is_polar": false, "nearest_neighbours_Å": {"Ni–In": 2.61, "Ba–Ni": 3.37}, "neighbours": {"Ba": "8 Ni (4 at 3.37 and 4 at 3.59 Å) and 9 In (4 at 3.52, 4 at 3.60 and 1 at 3.62 Å)", "Ni1": "4 In at 2.61 Å, 4 Ni at 3.29 Å and 4 Ba at 3.37 Å", "Ni2": "5 In (4 at 2.67 and 1 at 2.70 Å) and 4 Ba at 3.59 Å", "In1": "4 Ni at 2.67 Å, 4 In at 3.29 Å and 4 Ba at 3.60 Å", "In2": "5 Ni (4 at 2.61 and 1 at 2.70 Å) and 5 Ba (4 at 3.52 and 1 at 3.62 Å)"}, "lowest_mixture_of_other_formulas": [{"formula": "BaIn2", "space_group": "Imma", "share_of_atoms": 0.6, "formation_energy_eV_per_atom": -0.655, "structure_is_from": "the Materials Project"}, {"formula": "Ni", "share_of_atoms": 0.4}], "energy_above_that_mixture_meV_per_atom": 195}, "structure": {"origin_choice": 2, "cell": {"a": 4.651, "c": 10.37}, "sites": [["Ba", "2c", 0.25, 0.25, 0.2356], ["Ni", "2a", 0.75, 0.25, 0], ["Ni", "2c", 0.25, 0.25, 0.6258], ["In", "2b", 0.75, 0.25, 0.5], ["In", "2c", 0.25, 0.25, 0.8864]], "relaxed_in": "r²SCAN", "before_relaxation": {"source": "a calculated one from the Open Quantum Materials Database", "space_group": "P4/nmm", "origin_choice": 2, "cell": {"a": 4.692, "c": 10.464}, "sites": [["Ba", "2c", 0.25, 0.25, 0.2357], ["Ni", "2a", 0.75, 0.25, 0], ["Ni", "2c", 0.25, 0.25, 0.6266], ["In", "2b", 0.75, 0.25, 0.5], ["In", "2c", 0.25, 0.25, 0.8854]]}}, "notes_on_the_results": {"notes": ["Another structure of this formula, one built by analogy with a form of BaPt₂In₂, in space group I4/mmm, lies 38 meV per atom above the crystal.", "No lower state came from starting with parallel or opposed spins."]}, "run_times": {"relaxation_and_ground_state": ["The learned potential PET-OMat, first guess at the structure, which DFT may not use (10 atoms): 7 s on 4 vCPUs (AMD EPYC).", "r²SCAN single point, 8 runs: from 12 s (10 atoms, 144 k-points, light settings) to 42 s (20 atoms, 72 k-points, spin-polarised, light settings) on 4 vCPUs (Intel Xeon), summing to 3.5 min.", "r²SCAN single point, 2 runs (20 atoms, 72 k-points, spin-polarised, light settings): 24 to 33 s each on 16 vCPUs (Intel Xeon).", "r²SCAN relaxation (10 atoms, 192 k-points, 5 steps): 8 s on 16 vCPUs (Intel Xeon).", "r²SCAN single point with band energies (10 atoms, 196 k-points, bands at 121 k-points): 18 s on 16 vCPUs (Intel Xeon).", "Together these used 37 vCPU-minutes."]}}